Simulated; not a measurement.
{"step": "CH3C(CH)(CH3)N* → CH3C(CH)CH3* + N*", "face": "hexagonal MoSi₂(10-11)", "about": "Part of a network of reactions for the thermal atomic layer deposition of MoSi2 on itself. The slab was cut from the crystal at rev-vdW-DF2's lattice (a = 4.612, c = 6.600 Å), and is 6.8 Å thick, with its lowest 45% of atoms held and Si outermost. In rev-vdW-DF2 it had the lowest surface energy, by only 0.7%, of 24 endings of 6 low-index faces that aren't polar, each in its smallest cell, at chemical potentials midway between those of the film's equilibria with its two neighbouring solids. In rev-vdW-DF2's tests of this slab with Cl, CO and an adatom, a finer k-mesh than the energies' moved an energy of adsorption by up to 0.02 eV (1.5%), a wider cell (where the site was the same) by 0.02 eV (1.3%), and more held layers by 0.03 eV (2.0%), where the percentages are of those energies' mean size. The solid MoSi2 of a cycle's reactions is the usual form, against which this one's static energy is +0.028 eV an atom in rev-vdW-DF2. The film is taken to be this form of the crystal, though it may grow in another, or be amorphous.", "method": "Plane-wave PAW DFT in our DFT code. rev-vdW-DF2 made the structures and vibrations, from starts that learned potentials proposed, and r²SCAN+rVV10, optB88-vdW and RPBE are single points on those structures. optB88-vdW is close kin to rev-vdW-DF2, so their agreement shows little, and RPBE has no dispersion, so it binds large fragments too weakly. A star marks what is adsorbed. Each fragment is alone in its cell on a clean face, where a film that grows is crowded and rough. Energies are electronic, with no zero-point energy unless they say so. The slab is Mo18Si42, with its lowest 27 atoms held, in a cell of 1.07 nm² by 25 Å, with a dipole correction. Its k-mesh is 2×2 shifted for structures and 3×3 for energies, which are extrapolated from a Gaussian smearing of 0.2 eV. Each energy had a search for lower electronic states. rev-vdW-DF2's also tested for a magnet, and the other methods have spin only where it found one. Wavenumbers are with the slab held still, so by the reduced mass the stretch of a bond to one of its atoms is too low, by up to about half where that atom is much the lighter. Reactants and products are each at their lowest found, and apart, from runs that aren't among those timed here. Atoms count as bonded within 1.22 times the sum of their covalent radii plus 0.1 Å, and hollows of different stacking aren't told apart.", "search": "The learned potential PET-MAD began 18 scans and 40 guesses with the bonds half made, and refined the lowest, which it also tried at 24 other places. Another learned potential climbed from 32 copies of the lowest tops. DFT tried 4 of the lowest paths, and a lower one may exist. Moves between sites and conformers are taken to be faster than the step. One calculator jumped between all these structures, which is the likely cause of any warning on its trajectory's energy.", "known_errors": ["Against 15 barriers of small molecules on Ru, Rh, Ir and NiAl, derived from measurements (three are those of functionals that match molecular beams, one of them RPBE), the mean absolute error was 0.41 eV (46% of the mean size) in rev-vdW-DF2, 0.50 (55%) in r²SCAN+rVV10, 0.35 (39%) in optB88-vdW and 0.16 (18%) in RPBE. On average rev-vdW-DF2 put the 7 from the gas 0.56 eV (77%) too low, the 5 splittings on the surface 0.29 eV (31%) too low and the 3 recombinations 0.28 eV (22%) too high. In rev-vdW-DF2, 29 differences between them of over 0.2 eV (0.87 on average) were 58% off, and 86% had the right sign. So rev-vdW-DF2 missed our pass mark (0.2 eV and 25%, with differences under 50% off and 85% right in sign). RPBE met it. Trends between faces are barely tested. No measured case had a halogen, a precursor or a large ligand, or was on Mo or a silicide.", "A random 162 steps were searched again on PET-MAD alone, about three times as hard and from another seed. In rev-vdW-DF2 its top was over 0.1 eV lower (about 14% of a typical barrier) in 24, and that much higher in 11. Only 10 of the lower ones were converged saddles that lead to the products, and those were at most 0.5 eV lower.", "As a test of the program alone, VASP made r²SCAN+rVV10 single points on the same structures for 1099 steps of smaller fragments without spin. Its barriers differed from our DFT code's by a mean 0.004 eV (0.6% of their mean size), and by at most 0.03."], "outcome": "The top is a saddle that was converged on DFT's forces, with a negative curvature along its mode. DFT relaxations from its two sides gave the structures before and after it. Those could stop at 0.05 eV/Å, so either may be a shelf and no true minimum.", "top_above_the_reactants_eV": {"rev-vdW-DF2": 0.9, "r²SCAN+rVV10": 1.02, "optB88-vdW": 0.79, "RPBE": 0.78, "range": "0.24 eV, 28% of their mean size (0.23 eV without RPBE)"}, "reaction_energy_eV": {"rev-vdW-DF2": 0.47, "r²SCAN+rVV10": 0.57, "optB88-vdW": 0.35, "RPBE": 0.22, "range": "0.35 eV, 87% of their mean size (0.22 eV without RPBE)", "signs": "agree"}, "rates": {"about": "By transition-state theory, at kT/h over the highest in free energy of the top and the two sides, with no tunnelling, diffusion or count of equivalent paths. Where two fragments meet, a constant is per site, and is to be multiplied by both coverages. The adsorbate's atoms vibrate harmonically on a rigid slab, with imaginary modes and those under 50 cm⁻¹ raised to that, which understates the entropy of what is loosely bound.", "°C": [200, 300, 400], "forward": {"rev-vdW-DF2_zero_point_change_to_the_top_eV": -0.08, "rev-vdW-DF2_prefactor_over_the_top_at_300_°C_per_s": "3.1e+13", "log10_rate_constant_per_s": {"rev-vdW-DF2": [4.7, 6.3, 7.4], "r²SCAN+rVV10": [3.4, 5.2, 6.5], "optB88-vdW": [5.9, 7.3, 8.3], "RPBE": [6.0, 7.4, 8.4], "range": [2.6, 2.2, 1.9], "range_without_RPBE": [2.5, 2.1, 1.8]}}, "backward": {"rev-vdW-DF2_zero_point_change_to_the_top_eV": -0.01, "rev-vdW-DF2_prefactor_over_the_top_at_300_°C_per_s": "2.2e+12", "log10_rate_constant_per_s": {"rev-vdW-DF2": [7.8, 8.6, 9.2], "r²SCAN+rVV10": [7.6, 8.5, 9.0], "optB88-vdW": [7.8, 8.6, 9.1], "RPBE": [6.6, 7.6, 8.3], "range": [1.2, 1.0, 0.9], "range_without_RPBE": [0.2, 0.1, 0.2]}}}, "in_rev-vdW-DF2": {"apart": {"CH3C(CH)(CH3)N*": "C to 2 Si; N to 1 Mo and 2 Si", "CH3C(CH)CH3*": "C to 1 Mo and 1 Si", "N*": "N to 1 Mo and 2 Si"}, "along_the_path": {"before": {"eV_against_the_top_on_the_structures_mesh": -0.55, "parting_C3–N12_Å": 1.54, "bonded": "C to 1 Mo and 1 Si; N to 1 Mo and 2 Si"}, "top": {"eV_against_the_top_on_the_structures_mesh": 0.0, "parting_C3–N12_Å": 2.21, "bonded": "C to 1 Mo and 1 Si; N to 1 Mo and 2 Si"}, "after": {"eV_against_the_top_on_the_structures_mesh": -0.24, "parting_C3–N12_Å": 3.16, "bonded": "C to 1 Si; N to 1 Mo and 2 Si"}}, "at_the_top": {"bonds_to_the_slab_Å": {"C1–Si(s)": [1.86], "C1–Mo(s)": [2.41], "N12–Si(s)": [1.76, 1.79], "N12–Mo(s)": [2.26]}, "own_bonds_Å": {"C1–C3": 1.41, "C3–C4": 1.5, "C3–C8": 1.49}, "bader_charge_e": -2.52, "bader_charges_e": {"C1": -0.91, "C3": 0.09, "C4": 0.04, "C8": 0.02, "N12": -1.86}, "work_function_eV": {"clean": 5.07, "with_it": 4.32}, "d_band_centre_of_the_bonded_atoms_when_clean_eV": -0.1, "largest_move_of_a_slab_atom_Å": 0.49, "wavenumbers_cm-1": "214i 92 155 178 197 231 264 272 333 404 438 508 601 674 788 841 891 958 1018 1040 1151 1309 1345 1346 1354 1398 1409 1432 1444 2894 2909 2916 2984 2986 3028 3032", "structure_Å": "C1 0.00 0.00 0.81; H2 0.48 -0.99 0.77; C3 0.59 0.79 1.82; C4 1.61 0.13 2.71; H5 2.27 0.86 3.18; H6 2.20 -0.62 2.17; H7 1.06 -0.40 3.52; C8 -0.07 1.98 2.42; H9 -0.79 2.46 1.75; H10 -0.63 1.63 3.31; H11 0.66 2.73 2.77; N12 2.12 1.70 0.52; Mo(s) 0.75 1.12 -1.19; Si(s) -1.71 -0.27 0.13; Si(s) 3.19 0.65 -0.47; Si(s) 2.10 3.42 0.14"}}, "run_times": ["a search for a fragment's poses with the learned potential PET-MAD (72 atoms): 730 s on 16 vCPUs (Intel Xeon).", "a search for a step's saddles with the learned potential PET-MAD (72 atoms): 723 s on 16 vCPUs (AMD EPYC).", "rev-vdW-DF2 search for a saddle and its ends in our DFT code, with the learned potential PET-MAD choosing the steps, 2 runs (72 atoms): 228 to 769 s each on 16 vCPUs (Intel Xeon).", "rev-vdW-DF2 relaxation of a slab in our DFT code (60 atoms): 35 s on 16 vCPUs (Intel Xeon).", "rev-vdW-DF2 single point on a slab in our DFT code, with a search for lower electronic states, 3 runs (60 to 72 atoms): 21 to 452 s each on 16 vCPUs (AMD EPYC, Intel Xeon).", "r²SCAN+rVV10 single point on a slab in our DFT code, with a search for lower electronic states, 2 runs (60 to 72 atoms): 90 to 94 s each on 16 vCPUs (AMD EPYC, Intel Xeon).", "optB88-vdW single point on a slab in our DFT code, with a search for lower electronic states, 2 runs (60 to 72 atoms): 38 to 57 s each on 16 vCPUs (Intel Xeon).", "RPBE single point on a slab in our DFT code, with a search for lower electronic states, 2 runs (60 to 72 atoms): 33 to 39 s each on 16 vCPUs (AMD EPYC, Intel Xeon).", "searches for saddles and their ends with a learned potential, and not DFT (72 atoms): 36 s on one shared H100.", "rev-vdW-DF2 force constants of an adsorbate by finite differences in our DFT code, 2 runs (72 atoms): 336 to 774 s each on 16 vCPUs (AMD EPYC, Intel Xeon)."]}